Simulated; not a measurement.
{"formula": "La5Ni2Sn", "space_group": "I4/mcm", "property": "electric field gradients and quadrupole couplings", "method": {"name": "r²SCAN", "program": "our DFT code", "known_error": "In our tests on 74 crystals, none a known magnet or with a U, 83 quadrupole couplings lay typically 10% from the measured ones, but small ones can be far off, and in four salts with nearly degenerate d orbitals Fe's Mössbauer splittings were mostly 1.6 to 3 times too large."}, "notes": ["The gradients are for atoms at rest. Vzz is the tensor's principal value of largest size. A coupling is the size of eQVzz/h, for the isotope's tabulated quadrupole moment Q (Stone, IAEA, INDC(NDS)-0833, 2021). A site's number counts its element's sites in the structure's order.", "Spin–orbit coupling is left out, which can move the gradients at and beside Sn. In our tests it moved some heavy elements' by next to nothing, and Bi's in Bi₂Se₃ by over half.", "The gradient at Ni is less sure than the known error says. In our repeats of gradients over 0.3 × 10²¹ V/m² that passed our other checks, our DFT code's and VASP's sizes differed by over a quarter at 17 of 48 sites of Ni and 12 of 44 of Ir, against 4% of all others.", "The gradients are those of the magnetic state, whose order, uneven filling of the orbitals or slight distortion can give a site a gradient or an asymmetry that the structure's symmetry forbids. Where it makes a site's atoms differ, the largest is given. An NQR line leaves out the hyperfine field of that order, which would split it."], "caution": "Some of these results are doubtful; see the notes after them.", "values": {"sites": {"La1": {"Vzz_1e21_V_per_m2": -5.68, "asymmetry": 0.0, "Vzz_axis": "along c (towards a neighbouring Sn)", "isotope": "139La", "quadrupole_coupling_size_MHz": 28.3, "highest_NQR_line_MHz": 6.06}, "La2": {"Vzz_1e21_V_per_m2": 6.14, "asymmetry": 0.72, "Vzz_axis": "at 72° to its shortest bond (to Ni)", "isotope": "139La", "quadrupole_coupling_size_MHz": 30.6, "highest_NQR_line_MHz": 6.19}, "Ni": {"Vzz_1e21_V_per_m2": -4.04, "asymmetry": 0.15, "isotope": "61Ni", "quadrupole_coupling_size_MHz": 15.8, "highest_NQR_line_MHz": 7.94}, "Sn": {"Vzz_1e21_V_per_m2": -4.21, "asymmetry": 0.0}}}, "structure": {"cell": {"a": 8.12, "c": 13.801}, "sites": [["La", "4c", 0, 0, 0], ["La", "16l", 0.1567, 0.6567, 0.1359], ["Ni", "8h", 0.3745, 0.8745, 0], ["Sn", "4a", 0, 0, 0.25]], "relaxed_in": "r²SCAN", "starting_structure": "a calculated one from the Alexandria database"}, "ground_state": {"method": "r²SCAN", "program": "our DFT code", "energy_above_hull_meV_per_atom": 30, "magnetic_order": "ferromagnetic", "kind_of_order_is_decided_in_this_method": false}, "notes_on_the_results": {"notes": ["At Ni and Sn, a coarser mesh of k-points may change the gradient by up to a quarter, or by 0.04 × 10²¹ V/m² where it is small.", "The remaining notes are on the crystal's structure and ground state.", "The magnetic order is undecided, since the lowest states are too close to rank with confidence. DFT often gives a metal weak moments that the real one lacks, so this one's may not be real."]}, "run_times": {"this_property": ["Our DFT code, r²SCAN single point with electric field gradients, 2 runs (16 atoms, spin-polarised): 3.5 min (432 k-points) and 5.7 min (200 k-points) on 16 vCPUs."]}}